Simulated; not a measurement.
{"material": "amorphous Si₆₃C₂₈N₉ at 2.342 g/cm³", "family": "covalent amorphous films", "design": {"base": "Si", "second": "N", "second_percent": 9, "third": "C", "third_percent": 28, "fourth": null, "fourth_percent": 0, "packing": 92}, "nominal_atomic_percent": {"C": 28.0, "N": 9.0, "Si": 63.0}, "method": "One cell of this glass, which learned potentials quenched from the melt and DFT then relaxed. One cell's values scatter about the glass's. Springs hindered gas molecules from forming while it was hot, and where there is Si they also hinder any O from bonding to C or H. The density is an input. So fast a quench leaves far more dangling bonds than a real film has, and the composition may really crystallise or unmix. VASP then calculated the cells in r²SCAN+rVV10 at one k-point, without spin. A cell counts as relaxed if no force is over 0.15 eV/Å. A learned potential proposes how the ions follow a strain or a field, and directions in which it slides are pinned. That can leave one cell's modulus a fifth too high. The moduli are Voigt's averages, an upper bound. Neighbours are counted within 0.4 Å of the sum of their covalent radii but not across four-membered rings, and their means are over the atoms other than hydrogen. The mean bond length averages each kind of bond's median, and leaves out bonds to hydrogen. The formation energy is from the elements' crystals and molecules, whose runs had their own cutoff and k-meshes, with no correction. The electrons' responses are plain r²SCAN's. The spectrum is of independent electrons on a finer mesh, with the empty bands raised by HSE06's shift. The index is at 633 nm, from ε∞ in a finite field, with that spectrum's dispersion. A defect's absorption can pull a cell's index below √ε∞.", "check_against_measurements": {"summary": "Against measurements on deposited films, at their measured densities, this method's mean error, and its root-mean-square error in a change, were: Young's modulus 15% high and 31% (9 cases, and 4 with no value); index 31% high and 76% (10 cases, and 7 with no value); dielectric constant κ 4% low and 23% (13 cases, and 1 with no value). Over amorphous materials of all sorts, they were 1% high and 2% for 50 bond lengths, and 1% high and 13% for 53 coordination numbers. The index did no better than predicting no change. No formation energy or thermal conductivity was compared.", "properties": {"Young's modulus": {"bar": "missed, with an error in a change of 31%, against a bar of 22% and 143% for predicting no change", "least_change_taken_as_resolved": "37%"}, "dielectric constant κ": {"bar": "missed, with an error in a change of 23%, against a bar of 15% and 40% for predicting no change", "least_change_taken_as_resolved": "27%"}, "mean bond length": {"bar": "missed, with an error in a change of 2.7% among films, against a bar of 2% and 22% for predicting no change", "least_change_taken_as_resolved": "4%"}, "mean coordination number": {"bar": "missed, with an error in a change of 13% (15% among films), against a bar of 10% and 69% for predicting no change", "least_change_taken_as_resolved": "17%"}}, "failed": {"refractive index": "an error in a change of 76%, against a bar of 3.5% and 18% for predicting no change"}}, "atoms_in_the_cell": {"C": 28, "N": 10, "Si": 64}, "density_g_per_cm3": 2.342, "youngs_modulus_gpa": 160.678, "mean_coordination": 3.784, "mean_bond_length_angstrom": 2.049, "formation_energy_ev_per_atom": 0.086, "pressure_gpa": -9.146, "bulk_modulus_gpa": 76.165, "shear_modulus_gpa": 69.957, "failures": [], "structure_from_the_learned_potential": {"cubic_cell_side_angstrom": 11.726, "positions_angstrom": {"C": [[8.125, 7.812, 0.851], [9.474, 5.626, 11.156], [7.623, 5.661, 4.649], [11.591, 7.799, 0.811], [7.698, 2.931, 0.124], [3.168, 10.213, 9.596], [7.676, 7.722, 9.497], [3.016, 6.921, 1.426], [5.9, 9.989, 8.136], [4.805, 7.563, 8.585], [6.593, 5.356, 7.438], [10.65, 3.147, 3.797], [7.853, 8.048, 6.562], [5.334, 8.861, 11.444], [9.079, 3.018, 7.016], [11.066, 3.508, 9.529], [10.871, 7.92, 9.606], [6.152, 1.989, 7.574], [0.066, 4.34, 6.416], [5.018, 7.531, 5.529], [6.272, 5.688, 10.684], [1.941, 7.549, 8.62], [9.554, 5.809, 8.033], [1.042, 5.601, 10.86], [9.153, 10.319, 8.339], [8.716, 8.512, 3.718], [0.77, 5.252, 3.551], [3.098, 9.619, 6.594]], "N": [[1.569, 7.077, 5.785], [0.18, 9.397, 6.985], [10.35, 6.688, 5.264], [6.452, 9.991, 4.776], [11.331, 3.934, 1.05], [5.777, 8.42, 2.548], [7.987, 3.638, 9.306], [7.893, 10.587, 1.862], [3.617, 9.804, 1.616], [9.761, 5.952, 2.485]], "Si": [[3.31, 0.042, 10.743], [7.288, 1.697, 4.35], [9.447, 1.697, 3.183], [1.068, 0.907, 11.536], [6.909, 7.699, 11.258], [10.529, 3.061, 5.736], [1.64, 8.399, 6.941], [3.27, 6.549, 5.16], [11.292, 0.815, 6.307], [11.095, 4.629, 11.156], [1.64, 3.256, 6.171], [3.439, 4.733, 6.661], [5.605, 11.506, 5.042], [8.008, 9.397, 5.258], [9.634, 6.824, 0.939], [1.003, 3.311, 3.717], [4.759, 8.68, 7.062], [5.367, 0.088, 7.417], [7.344, 1.266, 10.926], [7.812, 1.677, 6.63], [5.277, 8.821, 4.171], [7.852, 4.515, 10.934], [9.256, 0.148, 9.695], [0.241, 5.944, 5.278], [9.346, 6.817, 9.647], [2.156, 6.581, 3.02], [0.477, 8.415, 2.493], [0.976, 2.47, 9.706], [3.459, 10.219, 4.746], [6.757, 0.001, 1.163], [9.071, 11.211, 6.663], [4.401, 8.223, 1.331], [7.559, 8.827, 2.215], [11.272, 10.361, 5.619], [10.754, 11.244, 11.528], [11.528, 8.978, 11.034], [2.01, 8.787, 10.084], [10.913, 4.666, 2.615], [4.666, 4.661, 10.236], [1.465, 1.267, 7.65], [2.291, 4.117, 11.008], [6.696, 6.621, 5.974], [5.609, 3.823, 6.725], [10.539, 8.941, 8.041], [6.328, 6.5, 8.953], [1.134, 2.96, 1.197], [10.386, 9.476, 3.532], [11.217, 4.883, 8.137], [9.536, 2.543, 8.9], [2.298, 9.924, 2.71], [1.613, 7.065, 0.21], [7.735, 2.094, 1.668], [4.798, 9.183, 9.629], [6.89, 4.043, 4.706], [4.745, 10.619, 0.542], [7.62, 9.11, 8.214], [0.548, 6.565, 9.282], [3.09, 11.105, 7.867], [9.572, 11.179, 2.03], [3.454, 6.299, 8.585], [8.25, 4.565, 7.757], [6.29, 2.665, 9.328], [9.564, 7.223, 6.778], [9.085, 6.631, 3.972]]}}, "structure_relaxed_by_dft": {"cubic_cell_side_angstrom": 11.726, "positions_angstrom": {"C": [[8.135, 7.814, 0.847], [9.481, 5.635, 11.152], [7.613, 5.659, 4.632], [11.607, 7.802, 0.8], [7.641, 2.937, 0.107], [3.18, 10.216, 9.613], [7.678, 7.715, 9.495], [3.04, 6.906, 1.419], [5.902, 9.987, 8.136], [4.811, 7.574, 8.58], [6.592, 5.359, 7.432], [10.652, 3.133, 3.802], [7.857, 8.034, 6.56], [5.34, 8.878, 11.454], [9.062, 3.028, 6.998], [11.053, 3.503, 9.537], [10.87, 7.922, 9.61], [6.14, 2.008, 7.544], [0.067, 4.332, 6.422], [5.014, 7.526, 5.53], [6.258, 5.711, 10.69], [1.942, 7.561, 8.629], [9.556, 5.806, 8.038], [1.048, 5.604, 10.856], [9.148, 10.326, 8.328], [8.733, 8.507, 3.717], [0.784, 5.241, 3.554], [3.096, 9.614, 6.595]], "N": [[1.565, 7.072, 5.783], [0.18, 9.415, 6.988], [10.345, 6.663, 5.266], [6.458, 9.977, 4.787], [11.331, 3.927, 1.043], [5.781, 8.414, 2.547], [7.977, 3.649, 9.305], [7.885, 10.587, 1.896], [3.605, 9.799, 1.615], [9.786, 5.958, 2.477]], "Si": [[3.371, 0.134, 10.695], [7.268, 1.676, 4.288], [9.467, 1.712, 3.175], [1.054, 0.859, 11.538], [6.908, 7.678, 11.256], [10.521, 3.083, 5.737], [1.643, 8.396, 6.949], [3.263, 6.554, 5.158], [11.32, 0.846, 6.304], [11.095, 4.637, 11.153], [1.65, 3.26, 6.183], [3.446, 4.745, 6.662], [5.636, 11.488, 5.093], [8.011, 9.358, 5.25], [9.663, 6.845, 0.924], [1.023, 3.294, 3.715], [4.76, 8.678, 7.067], [5.345, 0.104, 7.452], [7.244, 1.28, 10.912], [7.8, 1.69, 6.589], [5.275, 8.814, 4.166], [7.848, 4.534, 10.938], [9.204, 0.139, 9.705], [0.246, 5.933, 5.272], [9.346, 6.817, 9.647], [2.187, 6.541, 3.007], [0.471, 8.418, 2.485], [0.965, 2.448, 9.716], [3.46, 10.24, 4.783], [6.761, 0.008, 1.218], [9.052, 11.208, 6.639], [4.407, 8.209, 1.319], [7.562, 8.827, 2.205], [11.297, 10.384, 5.625], [10.721, 11.238, 11.546], [11.514, 8.997, 11.032], [2.002, 8.804, 10.118], [10.922, 4.661, 2.608], [4.654, 4.672, 10.262], [1.476, 1.264, 7.685], [2.294, 4.109, 10.984], [6.685, 6.618, 5.975], [5.609, 3.825, 6.711], [10.539, 8.941, 8.052], [6.323, 6.506, 8.955], [1.125, 2.934, 1.164], [10.395, 9.477, 3.534], [11.216, 4.876, 8.143], [9.518, 2.546, 8.911], [2.34, 9.836, 2.747], [1.66, 7.074, 0.169], [7.806, 2.118, 1.643], [4.798, 9.191, 9.642], [6.879, 4.03, 4.683], [4.712, 10.658, 0.546], [7.612, 9.097, 8.214], [0.549, 6.574, 9.278], [3.09, 11.091, 7.896], [9.57, 11.177, 2.043], [3.448, 6.307, 8.613], [8.25, 4.574, 7.756], [6.256, 2.665, 9.32], [9.566, 7.212, 6.781], [9.102, 6.629, 3.956]]}}, "run_times": ["melt and quenches on learned NEPs in LAMMPS, and an anneal on PET-MAD-S 1.6, 6 runs (98 to 102 atoms): 4,194 to 4,404 s each on 4 vCPUs (AMD EPYC).", "r²SCAN+rVV10 relaxation in VASP, 6 runs (98 to 102 atoms): 348 to 1,273 s each on 16 vCPUs (AMD EPYC).", "r²SCAN response to a field in VASP, 2 runs (98 atoms): 969 to 2,167 s each on 16 vCPUs (AMD EPYC, Intel Xeon).", "r²SCAN+rVV10 force constants in VASP, 2 runs (98 atoms): 649 to 733 s each on 16 vCPUs (AMD EPYC).", "r²SCAN+rVV10 elastic constants in VASP, 6 runs (98 to 102 atoms): 744 to 1,563 s each on 16 vCPUs (AMD EPYC, Intel Xeon).", "HSE06 levels in VASP, 4 runs (98 to 102 atoms): 95 to 789 s each on 16 vCPUs (AMD EPYC, Intel Xeon).", "r²SCAN optical spectrum in VASP, 4 runs (98 to 102 atoms): 480 to 633 s each on 16 vCPUs (AMD EPYC, Intel Xeon).", "r²SCAN response to a field in VASP, with no result, 2 runs: 80 to 107 s each on 16 vCPUs (AMD EPYC)."]}